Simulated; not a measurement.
{"subject": "A step of wet etching: the Si–Si bond of SiH₂(NH₂)–SiH₃, attacked in water by H₂O₂, as an oxidant, with 3 further water molecules", "context": "The cluster is a free molecule that stands for one site of silicon-rich nitride, with no lattice to hold it. The etchant is met in peroxide baths. Clusters and etchants are crossed systematically, so this needn't be a workable etch, and one step's rate isn't a film's etch rate.", "cluster_smiles": "N[SiH2:1][SiH3:2]", "etchant_smiles": "[OH:3][OH:4]", "numbered_atoms": "1 is the centre, 2 leaves it, and 3 or an atom like it attacks, and parts from 4. Protons on N, O, S and halogens are free to move, so the names are of the starting forms.", "total_charge": 0, "method": {"search": "A learned potential (OrbMol-v2), with a correction for the solvent that we fitted to DFT, searched at random for the complexes, intermediates and saddles, with protons passing directly or by way of the other molecules. It kept only paths on which the named etchant breaks the named bond, though a water may bind the centre too, and which leave the cluster's other bonds whole. So an attack by another of the molecules, on another bond or on a capping group may be faster. Most of that search ran on a quicker network that we taught to copy the potential, which then refined the lowest. All structures are closed shells, so no path by way of radicals, or of the solid's own electrons and holes, was searched.", "structures_and_vibrations": "B3LYP-D4 in PySCF, in a C-PCM continuum of water with SMD's radii (but at least 2 Å for metals), then converged the lowest candidates, followed each saddle downhill to both its ends by relaxations in short steps, and gave the vibrations, by differences of its forces. Its basis is def2-SVP on H to F, and def2-TZVP on heavier atoms without the main groups' f functions, with diffuse functions on N, chalcogens and halogens. Every structure, vibration and energy here is from DFT or beyond. ", "energies": "Final energies are single points by PySCF, in the def2-TZVPD basis with density fitting, in SMD's continuum of water at 25 °C, with SMD18's radii for Br and I and at least 2 Å for each metal. Elements past Kr have def2's scalar-relativistic core potentials, and there is no other relativity, no spin–orbit coupling and no counterpoise correction. The second continuum is C-PCM, with 1.2 times the van der Waals radii (1.32 Å for H, and at least 2.4 Å for metals) and no surface tensions. The values in a vacuum are on the same structures. There most ions with two or more negative charges don't bind their last electrons, which only the basis holds in. CCSD(T) is a composite estimate of its basis limit in a vacuum, with ωB97M-V's solvation energy added: Hartree–Fock in quadruple zeta, MP2's correlation extrapolated from triple and quadruple zeta (both by PySCF), and Psi4's DLPNO-CCSD(T) less its local MP2 in triple zeta, with its normal cut-offs, but for a tight one on pairs and looser ones on triples. The bases are jun-cc-pV(n+d)Z for H, B to F and Al to Cl, cc-pwCVnZ for the d block, and aug-cc-pwCVnZ less its highest diffuse shell for the heavier p block, with core potentials from Cu on. The d block's outer cores and the heavier p block's d shells are correlated, and other cores are frozen. On 14 small reactions of ours, the local approximation was 0.014 eV (0.6% of their mean size) from canonical CCSD(T) on average, and at most 0.04 eV (3%), and bound every complex a little too weakly.", "charges_and_bond_orders": "Charges, Wiberg's bond orders (both in intrinsic atomic orbitals) and frontier levels are ωB97M-V's in SMD. Atoms are numbered by their lines in that point's own structure, and angles are in degrees.", "free_energies": "A free energy adds to each method's energy the zero-point and thermal terms of a rigid rotor and harmonic oscillator, with Grimme's free-rotor entropy for soft modes, at 1 mol/L. Each state is the lowest arrangement that was found for it, with no symmetry number or entropy of conformers, so values are for one bond. Changes of conformer and of hydrogen bonds, the moves of protons away from an intermediate's centre or within the reactants' and products' complexes, and a metal's uptake of water are all taken to be fast.", "barriers_and_rates": "The barrier is the largest rise in free energy along the path, from the separate reactants, their complex, or any intermediate that is reached before that rise's top. B3LYP-D4, with estimated thermal terms, judges which minima off the path are so reached. But where such a minimum seemed deep enough to raise the barrier, and its way in lay within about 30 kJ/mol of that top, ωB97M-V at 25 °C settles it for all methods. Every method's barrier is along the path that is lowest by ωB97M-V, which needn't be its own lowest. Rates are Eyring's, with no tunnelling or recrossing. The continuum is that of pure water at 25 °C at every temperature, which is a rough stand-in for a hot or concentrated bath, and its own entropy is counted in the energy. Bringing molecules together costs a gas's entropy here, so a barrier from the separate reactants probably grows too fast with temperature, by roughly 15 kJ/mol in 100 K, and these rates give no reliable activation energy."}, "known_errors": "These calculations missed their check against measurements, in every method. On 31 measured rates of molecules in water, ωB97M-V's barriers are 13 kJ/mol (17%) off on average, which is over a hundredfold in rate. It orders 49 of 53 clearly different pairs of molecules' rates rightly, but its differences are about as far off as the measured ones are large. Against 19 etch rates of Si, Ge and their compounds, each taken as one site's barrier, it's 27 kJ/mol (30%) off, and orders only 16 of 21 clear pairs rightly, so it doesn't predict selectivities. Its 22 activation energies are 30 kJ/mol (51%) too low on average. No molecule tested an oxidation, fluoride's attack on Si, or any bond of Si or Ge but Si–O, and nothing tested HfO₂, ZrO₂, a low-k film or any III–V compound but AlN. For Si–Si and Si–H bonds, ωB97M-V's barriers are 4 kJ/mol (5%) off on average against five etch rates of silicon, in baths with no oxidant. In our oxidations by peroxides, ωB97M-V is on average 14 kJ/mol (about 12% of the barrier) above CCSD(T) at 100 highest saddles whose O–O is over 1.7 Å, by up to 49, but on average level with it at 292 shorter ones. So a barrier with a long O–O is probably too high, and its choice between two mechanisms with unlike O–O lengths is unreliable. The products' complex is the lowest oxidised form that was found, which may lie further steps beyond the last saddle. In our own tests, three new searches in place of the one, with an earlier and less thorough way of following them up, moved 102 barriers by 4 kJ/mol (6%) on average, 13 of them by over 10, and by at most 26. Converging and vibrating the structures again in a triple-zeta basis on every atom moved 21 smaller cases' barriers by 1.2 kJ/mol (1.4%) on average, and by at most 4. The forces leave out the grid's response. Adding it, on a finer grid, moved 34 structures' free energies by 0.3 kJ/mol on average (0.4% of a typical barrier), and by at most 3.", "separate_reactants": {"about": "The zero of every level is the cluster alone at 1 mol/L, and the etchant together with its waters at 1 mol/L, each in the continuum.", "cluster": {"centre": "Si2", "centre's_charge": 0.8, "centre's_neighbours": [{"atoms": "Si2–Si3", "group": "SiH₃, which leaves", "length_ang": 2.358, "bond_order": 0.95, "charge": 0.33}, {"atoms": "Si2–N1", "group": "NH₂", "length_ang": 1.734, "bond_order": 0.85, "charge": -1.04, "hydrogen_bonds_accepted": 0, "angle_from_the_leaving_atom": 115}, {"atoms": "Si2–H6", "group": "H", "length_ang": 1.487, "bond_order": 0.93, "charge": -0.16, "angle_from_the_leaving_atom": 108}, {"atoms": "Si2–H7", "group": "H", "length_ang": 1.488, "bond_order": 0.93, "charge": -0.16, "angle_from_the_leaving_atom": 108}], "highest_filled_eV": -9.054, "lowest_empty_eV": 1.137}, "etchant_with_its_waters": {"molecules": "H₂O₂ + 3 H₂O", "highest_filled_eV": -10.452}}, "mechanism": "oxidation in several steps", "lowest_path_found": [{"point": "the reactants' complex", "molecules": "Si₂H₇N + H₂O₂ + 3 H₂O", "free_energy_at_25_C_kJ_per_mol": {"ωB97M-V": 19.4, "PBE0-D3(BJ)": 13.0, "r²SCAN-D4": 14.2, "LC-ωPBE-D3(BJ)": 16.9, "CCSD(T)": 23.0, "ωB97M-V in C-PCM": 21.7}, "energy_without_thermal_terms_by_ωB97M-V_kJ_per_mol": -34.1, "centre": "Si2", "centre's_charge": 0.77, "centre's_neighbours": [{"atoms": "Si2–Si3", "group": "SiH₃, which leaves", "length_ang": 2.347, "bond_order": 0.99, "charge": 0.37}, {"atoms": "Si2–N1", "group": "NH₂", "length_ang": 1.757, "bond_order": 0.81, "charge": -0.98, "hydrogen_bonds_accepted": 1, "angle_from_the_leaving_atom": 109}, {"atoms": "Si2–H11", "group": "H", "length_ang": 1.491, "bond_order": 0.91, "charge": -0.16, "angle_from_the_leaving_atom": 109}, {"atoms": "Si2–H12", "group": "H", "length_ang": 1.485, "bond_order": 0.94, "charge": -0.15, "angle_from_the_leaving_atom": 111}]}, {"point": "held point 1", "what": "No clearly lower saddle was found for this part, in which Si3–O4 forms. So B3LYP-D4 held that bond at a series of lengths, and relaxed each structure from its neighbour, starting from an arrangement that the learned potential had searched for. This is that scan's highest point.", "scan's_lengths_ang": [1.98, 2.04, 2.21, 2.38, 2.54], "scan's_B3LYP-D4_energies_above_a_minimum_with_the_bond_whole_kJ_per_mol": [0.0, 0.5, 2.8, 1.9, -0.5], "free_energy_at_25_C_kJ_per_mol": {"ωB97M-V": 58.3, "PBE0-D3(BJ)": 54.9, "r²SCAN-D4": 49.7, "LC-ωPBE-D3(BJ)": 59.1, "CCSD(T)": 67.2, "ωB97M-V in C-PCM": 59.0}, "energy_without_thermal_terms_by_ωB97M-V_kJ_per_mol": 0.5, "centre": "Si2", "centre's_charge": 0.7, "centre's_neighbours": [{"atoms": "Si2–Si3", "group": "SiH₃(O), which leaves", "length_ang": 2.335, "bond_order": 0.98, "charge": 0.47}, {"atoms": "Si2–N1", "group": "NH₃", "length_ang": 1.848, "bond_order": 0.65, "charge": -0.78, "hydrogen_bonds_accepted": 0, "angle_from_the_leaving_atom": 112}, {"atoms": "Si2–H11", "group": "H", "length_ang": 1.483, "bond_order": 0.96, "charge": -0.13, "angle_from_the_leaving_atom": 114}, {"atoms": "Si2–H12", "group": "H", "length_ang": 1.484, "bond_order": 0.95, "charge": -0.13, "angle_from_the_leaving_atom": 113}], "other_changing_bonds": [{"atoms": "Si3–O4", "length_ang": 2.205, "bond_order": 0.21}]}, {"point": "intermediate 1", "what": "an intermediate with the bond whole", "molecules": "Si₂H₉NO₂ + 3 H₂O", "free_energy_at_25_C_kJ_per_mol": {"ωB97M-V": 48.9, "PBE0-D3(BJ)": 46.4, "r²SCAN-D4": 41.3, "LC-ωPBE-D3(BJ)": 50.7, "CCSD(T)": 57.5, "ωB97M-V in C-PCM": 49.5}, "energy_without_thermal_terms_by_ωB97M-V_kJ_per_mol": -8.4, "centre": "Si2", "centre's_charge": 0.67, "centre's_neighbours": [{"atoms": "Si2–Si3", "group": "SiH₃(O), which leaves", "length_ang": 2.337, "bond_order": 0.96, "charge": 0.52}, {"atoms": "Si2–N1", "group": "NH₃", "length_ang": 1.856, "bond_order": 0.64, "charge": -0.78, "hydrogen_bonds_accepted": 0, "angle_from_the_leaving_atom": 113}, {"atoms": "Si2–H11", "group": "H", "length_ang": 1.484, "bond_order": 0.95, "charge": -0.13, "angle_from_the_leaving_atom": 115}, {"atoms": "Si2–H12", "group": "H", "length_ang": 1.485, "bond_order": 0.95, "charge": -0.13, "angle_from_the_leaving_atom": 113}]}, {"point": "saddle 1", "what": "Between the two ends of its descents, Si2–O4 forms and Si3–O4 breaks.", "unstable_mode_per_cm": "58i", "that_mode_mostly_changes": ["Si3–O4"], "free_energy_at_25_C_kJ_per_mol": {"ωB97M-V": 61.1, "PBE0-D3(BJ)": 58.3, "r²SCAN-D4": 53.1, "LC-ωPBE-D3(BJ)": 62.0, "CCSD(T)": 69.7, "ωB97M-V in C-PCM": 62.4}, "energy_without_thermal_terms_by_ωB97M-V_kJ_per_mol": 0.1, "centre": "Si2", "centre's_charge": 0.7, "centre's_neighbours": [{"atoms": "Si2–Si3", "group": "SiH₃(O), which leaves", "length_ang": 2.338, "bond_order": 0.98, "charge": 0.47}, {"atoms": "Si2–N1", "group": "NH₃", "length_ang": 1.852, "bond_order": 0.66, "charge": -0.78, "hydrogen_bonds_accepted": 0, "angle_from_the_leaving_atom": 111}, {"atoms": "Si2–O4", "group": "O(O)(Si)", "length_ang": 2.99, "bond_order": 0.04, "charge": -0.54, "hydrogen_bonds_accepted": 2, "angle_from_the_leaving_atom": 47}, {"atoms": "Si2–H11", "group": "H", "length_ang": 1.483, "bond_order": 0.96, "charge": -0.13, "angle_from_the_leaving_atom": 113}, {"atoms": "Si2–H12", "group": "H", "length_ang": 1.484, "bond_order": 0.94, "charge": -0.14, "angle_from_the_leaving_atom": 117}], "other_changing_bonds": [{"atoms": "Si3–O4", "length_ang": 2.217, "bond_order": 0.2}]}, {"point": "intermediate 2", "what": "an adduct", "molecules": "Si₂H₉NO₂ + 3 H₂O", "free_energy_at_25_C_kJ_per_mol": {"ωB97M-V": -16.1, "PBE0-D3(BJ)": -16.2, "r²SCAN-D4": -21.6, "LC-ωPBE-D3(BJ)": -15.1, "CCSD(T)": -11.4, "ωB97M-V in C-PCM": -17.9}, "energy_without_thermal_terms_by_ωB97M-V_kJ_per_mol": -76.4, "centre": "Si2", "centre's_charge": 0.81, "centre's_neighbours": [{"atoms": "Si2–Si3", "group": "SiH₃, which leaves", "length_ang": 2.355, "bond_order": 0.96, "charge": 0.33}, {"atoms": "Si2–N1", "group": "NH₃", "length_ang": 2.129, "bond_order": 0.37, "charge": -0.77, "hydrogen_bonds_accepted": 0, "angle_from_the_leaving_atom": 89}, {"atoms": "Si2–O5", "group": "O(O)", "length_ang": 1.796, "bond_order": 0.51, "charge": -0.55, "hydrogen_bonds_accepted": 1, "angle_from_the_leaving_atom": 98}, {"atoms": "Si2–H11", "group": "H", "length_ang": 1.485, "bond_order": 0.9, "charge": -0.18, "angle_from_the_leaving_atom": 118}, {"atoms": "Si2–H12", "group": "H", "length_ang": 1.486, "bond_order": 0.9, "charge": -0.17, "angle_from_the_leaving_atom": 121}]}, {"point": "saddle 2", "what": "Between the two ends of its descents, Si2–O4 forms, Si3–O5 forms, Si2–Si3 breaks and O4–O5 breaks.", "unstable_mode_per_cm": "521i", "that_mode_mostly_changes": ["O4–O5", "Si3–O5"], "free_energy_at_25_C_kJ_per_mol": {"ωB97M-V": 49.3, "PBE0-D3(BJ)": 35.3, "r²SCAN-D4": 0.0, "LC-ωPBE-D3(BJ)": 72.0, "CCSD(T)": 38.4, "ωB97M-V in C-PCM": 47.8}, "energy_without_thermal_terms_by_ωB97M-V_kJ_per_mol": -7.3, "centre": "Si2", "centre's_charge": 0.95, "centre's_neighbours": [{"atoms": "Si2–Si3", "group": "SiH₃(O), which leaves", "length_ang": 2.48, "bond_order": 0.64, "charge": 0.41}, {"atoms": "Si2–N1", "group": "NH₃", "length_ang": 1.972, "bond_order": 0.46, "charge": -0.77, "hydrogen_bonds_accepted": 0, "angle_from_the_leaving_atom": 92}, {"atoms": "Si2–O4", "group": "OH(O)", "length_ang": 2.92, "bond_order": 0.09, "charge": -0.6, "hydrogen_bonds_accepted": 1, "angle_from_the_leaving_atom": 95}, {"atoms": "Si2–O5", "group": "O(O)(Si)", "length_ang": 1.718, "bond_order": 0.64, "charge": -0.61, "hydrogen_bonds_accepted": 0, "angle_from_the_leaving_atom": 63}, {"atoms": "Si2–H11", "group": "H", "length_ang": 1.484, "bond_order": 0.9, "charge": -0.18, "angle_from_the_leaving_atom": 116}, {"atoms": "Si2–H12", "group": "H", "length_ang": 1.484, "bond_order": 0.89, "charge": -0.19, "angle_from_the_leaving_atom": 131}], "other_changing_bonds": [{"atoms": "Si3–O5", "length_ang": 2.296, "bond_order": 0.26}, {"atoms": "O4–O5", "length_ang": 1.704, "bond_order": 0.69}]}, {"point": "the products' complex", "molecules": "Si₂H₉NO₂ + 3 H₂O", "free_energy_at_25_C_kJ_per_mol": {"ωB97M-V": -545.7, "PBE0-D3(BJ)": -518.9, "r²SCAN-D4": -538.1, "LC-ωPBE-D3(BJ)": -535.0, "CCSD(T)": -550.9, "ωB97M-V in C-PCM": -547.8}, "energy_without_thermal_terms_by_ωB97M-V_kJ_per_mol": -609.4, "centre": "Si2", "centre's_charge": 1.33, "centre's_neighbours": [{"atoms": "Si2–Si3", "group": "SiH₃(O), which leaves", "length_ang": 3.092, "bond_order": 0, "charge": 1.01}, {"atoms": "Si2–N1", "group": "NH₃", "length_ang": 2.067, "bond_order": 0.38, "charge": -0.76, "hydrogen_bonds_accepted": 0}, {"atoms": "Si2–O4", "group": "O(Si)", "length_ang": 1.763, "bond_order": 0.55, "charge": -1.02, "hydrogen_bonds_accepted": 1}, {"atoms": "Si2–O6", "group": "OH", "length_ang": 1.676, "bond_order": 0.71, "charge": -0.9, "hydrogen_bonds_accepted": 1}, {"atoms": "Si2–H11", "group": "H", "length_ang": 1.488, "bond_order": 0.84, "charge": -0.23}, {"atoms": "Si2–H12", "group": "H", "length_ang": 1.481, "bond_order": 0.85, "charge": -0.22}], "imaginary_modes_counted_as_real_per_cm": ["12i"]}], "another_path": {"mechanism": "oxidation in several steps", "points": ["the reactants' complex", {"point": "held point 2", "what": "No lower saddle was found for this part, in which Si2–O5 forms. In its place this is the structure relaxed with Si2–O5 held apart, from which DFT falls to the bonded side when it's let go.", "force_left_on_that_bond_eV_per_ang": 0.01, "free_energy_at_25_C_kJ_per_mol": {"ωB97M-V": 68.8, "PBE0-D3(BJ)": 61.3, "r²SCAN-D4": 58.9, "LC-ωPBE-D3(BJ)": 64.5, "CCSD(T)": 75.3, "ωB97M-V in C-PCM": 79.6}, "energy_without_thermal_terms_by_ωB97M-V_kJ_per_mol": 13.7, "centre": "Si2", "centre's_charge": 0.73, "centre's_neighbours": [{"atoms": "Si2–Si3", "group": "SiH₃, which leaves", "length_ang": 2.346, "bond_order": 1.0, "charge": 0.4}, {"atoms": "Si2–N1", "group": "NH₃", "length_ang": 1.832, "bond_order": 0.68, "charge": -0.79, "hydrogen_bonds_accepted": 0, "angle_from_the_leaving_atom": 111}, {"atoms": "Si2–O5", "group": "O(O)", "length_ang": 3.77, "bond_order": 0, "charge": -0.61, "hydrogen_bonds_accepted": 2, "angle_from_the_leaving_atom": 75}, {"atoms": "Si2–H11", "group": "H", "length_ang": 1.48, "bond_order": 0.95, "charge": -0.12, "angle_from_the_leaving_atom": 114}, {"atoms": "Si2–H12", "group": "H", "length_ang": 1.481, "bond_order": 0.95, "charge": -0.12, "angle_from_the_leaving_atom": 112}]}, "intermediate 2", "saddle 2", "the products' complex"]}, "other_minima": [{"point": "intermediate 3", "what": "an adduct", "molecules": "Si₂H₉NO + H₂O₂ + 2 H₂O", "free_energy_at_25_C_kJ_per_mol": {"ωB97M-V": -3.4, "PBE0-D3(BJ)": -3.6, "r²SCAN-D4": -6.5, "LC-ωPBE-D3(BJ)": -4.7, "CCSD(T)": 2.2, "ωB97M-V in C-PCM": -3.0}, "energy_without_thermal_terms_by_ωB97M-V_kJ_per_mol": -67.5, "centre": "Si2", "centre's_charge": 0.81, "centre's_neighbours": [{"atoms": "Si2–Si3", "group": "SiH₃, which leaves", "length_ang": 2.354, "bond_order": 0.97, "charge": 0.34}, {"atoms": "Si2–N1", "group": "NH₃", "length_ang": 2.175, "bond_order": 0.35, "charge": -0.77, "hydrogen_bonds_accepted": 0, "angle_from_the_leaving_atom": 89}, {"atoms": "Si2–O8", "group": "OH", "length_ang": 1.796, "bond_order": 0.52, "charge": -0.86, "hydrogen_bonds_accepted": 2, "angle_from_the_leaving_atom": 94}, {"atoms": "Si2–H11", "group": "H", "length_ang": 1.484, "bond_order": 0.91, "charge": -0.17, "angle_from_the_leaving_atom": 120}, {"atoms": "Si2–H12", "group": "H", "length_ang": 1.484, "bond_order": 0.91, "charge": -0.18, "angle_from_the_leaving_atom": 120}]}], "ways_into_side_wells": [{"from": "the reactants' complex", "to": "intermediate 3", "point": "saddle 3", "what": "Between the two ends of its descents, Si2–O8 forms, H9 moves from O4 to N1, H16 moves from O6 to O7, H21 moves from O7 to O4 and H22 moves from O8 to O6.", "unstable_mode_per_cm": "516i", "that_mode_mostly_changes": ["O7–H16", "O6–H16"], "free_energy_at_25_C_kJ_per_mol": {"ωB97M-V": 59.2, "PBE0-D3(BJ)": 51.0, "r²SCAN-D4": 42.2, "LC-ωPBE-D3(BJ)": 51.0, "CCSD(T)": 74.9, "ωB97M-V in C-PCM": 61.0}, "energy_without_thermal_terms_by_ωB97M-V_kJ_per_mol": 11.8, "centre": "Si2", "centre's_charge": 0.77, "centre's_neighbours": [{"atoms": "Si2–Si3", "group": "SiH₃, which leaves", "length_ang": 2.349, "bond_order": 0.97, "charge": 0.35}, {"atoms": "Si2–N1", "group": "NH₃", "length_ang": 2.001, "bond_order": 0.46, "charge": -0.76, "hydrogen_bonds_accepted": 0, "angle_from_the_leaving_atom": 94}, {"atoms": "Si2–O8", "group": "OH₂", "length_ang": 1.976, "bond_order": 0.36, "charge": -0.75, "hydrogen_bonds_accepted": 0, "angle_from_the_leaving_atom": 91}, {"atoms": "Si2–H11", "group": "H", "length_ang": 1.475, "bond_order": 0.92, "charge": -0.16, "angle_from_the_leaving_atom": 123}, {"atoms": "Si2–H12", "group": "H", "length_ang": 1.479, "bond_order": 0.92, "charge": -0.15, "angle_from_the_leaving_atom": 118}], "other_changing_bonds": [{"atoms": "O4–H21", "length_ang": 1.061, "bond_order": 0.6}, {"atoms": "O6–H16", "length_ang": 1.128, "bond_order": 0.52}, {"atoms": "O6–H22", "length_ang": 1.393, "bond_order": 0.28}, {"atoms": "O7–H16", "length_ang": 1.322, "bond_order": 0.35}, {"atoms": "O7–H21", "length_ang": 1.444, "bond_order": 0.26}, {"atoms": "O8–H22", "length_ang": 1.082, "bond_order": 0.57}]}], "net_reaction": {"about": "That bond's reaction with the neutral reagent, between separate molecules in the continuum with no explicit water, each at 1 mol/L but for water, which is pure. The path's own products may differ from these, as by taking up water. Against eight measured equilibria, ωB97M-V's net reactions are 28 kJ/mol (109%) too favourable for the four in which HF replaces a borate's OH, and 6 (47%) off on average for the rest.", "smiles": "N[SiH2][SiH3] + OO >> N[SiH2]O[SiH3] + O", "free_energy_at_25_C_kJ_per_mol": {"ωB97M-V": -534.8, "PBE0-D3(BJ)": -506.9, "r²SCAN-D4": -521.4, "LC-ωPBE-D3(BJ)": -522.8, "CCSD(T)": -543.8, "ωB97M-V in C-PCM": -536.7}, "energy_without_thermal_terms_by_ωB97M-V_kJ_per_mol": -551.6}, "other_saddles_or_held_points": {"about": "These are the structures' own B3LYP-D4 energies, with no thermal terms, above the reactants' complex. None is on the paths above.", "list": [{"between": ["intermediate 3", "an adduct"], "is_a_saddle": true, "energy_kJ_per_mol": 52.4, "changing_bonds_ang": ["O–H 1.06", "O–H 1.10", "O–H 1.42", "O–H 1.36", "O–H 1.44", "O–H 1.07"]}]}, "starts_in_the_search": 9698, "series": ["Si–SiH₃, with H or NH₂ on the centre, in which what changes is the number of NH₂ groups on the centre", "SiH₂(NH₂)–SiH₃ with each etchant"], "structures_ang": {"the separate cluster": ["N -1.216 -0.726 1.292", "Si -0.247 0.574 0.681", "Si 0.958 0.098 -1.290", "H -2.019 -1.020 0.734", "H -0.733 -1.554 1.643", "H -1.149 1.726 0.414", "H 0.721 0.958 1.743", "H 0.033 -0.290 -2.392", "H 1.900 -1.036 -1.072", "H 1.752 1.271 -1.752"], "the reactants' complex": ["N -1.429 0.086 -2.162", "Si -0.280 1.407 -2.023", "Si 1.827 0.526 -1.485", "O -2.416 -0.350 0.991", "O -1.696 -1.290 0.170", "O -0.556 1.276 2.027", "O 0.496 -2.411 1.385", "O 1.527 -0.314 2.786", "H -2.391 0.372 -2.367", "H -1.175 -0.634 -2.844", "H -0.173 2.225 -3.265", "H -0.776 2.299 -0.944", "H 2.826 1.626 -1.427", "H 1.803 -0.165 -0.172", "H 2.258 -0.447 -2.525", "H -1.695 0.236 1.363", "H -1.581 -0.791 -0.708", "H 0.251 0.764 2.293", "H -0.249 1.909 1.360", "H 0.148 -3.126 1.940", "H -0.297 -2.011 0.953", "H 1.220 -1.121 2.299", "H 2.360 -0.066 2.357"], "held point 1": ["N 0.433 -1.617 1.259", "Si 1.986 -0.752 0.754", "Si 1.593 1.435 0.037", "O -0.564 0.975 0.052", "O -1.130 0.721 1.369", "O -1.876 3.205 -0.679", "O -1.783 -0.576 -1.711", "O -0.741 -2.935 -0.919", "H 0.570 -2.282 2.030", "H 0.006 -2.154 0.460", "H 2.562 -1.641 -0.284", "H 2.839 -0.824 1.965", "H 1.183 1.668 -1.372", "H 1.195 2.389 1.106", "H 3.077 1.782 -0.070", "H -1.371 2.380 -0.437", "H -0.272 -0.913 1.560", "H -0.825 1.481 1.897", "H -1.537 3.452 -1.551", "H -2.738 -0.485 -1.574", "H -1.356 0.015 -1.020", "H -1.165 -2.117 -1.293", "H -0.085 -3.206 -1.579"], "intermediate 1": ["N 0.435 -1.722 1.281", "Si 1.956 -0.759 0.830", "Si 1.477 1.377 0.014", "O -0.471 1.057 0.065", "O -0.987 0.781 1.394", "O -2.004 3.194 -0.686", "O -1.747 -0.502 -1.715", "O -0.702 -2.893 -1.000", "H 0.592 -2.440 2.000", "H 0.018 -2.207 0.444", "H 2.646 -1.654 -0.132", "H 2.741 -0.748 2.091", "H 1.150 1.601 -1.427", "H 1.258 2.423 1.059", "H 3.004 1.624 -0.129", "H -1.426 2.426 -0.450", "H -0.282 -1.066 1.636", "H -0.774 1.592 1.892", "H -1.724 3.443 -1.579", "H -2.697 -0.414 -1.549", "H -1.307 0.078 -1.035", "H -1.121 -2.060 -1.342", "H -0.036 -3.133 -1.662"], "saddle 1": ["N 0.465 -1.532 1.270", "Si 1.894 -0.718 0.419", "Si 1.594 1.599 0.324", "O -0.520 1.001 0.025", "O -1.222 0.694 1.263", "O -1.889 3.147 -0.832", "O -1.448 -0.716 -1.780", "O -0.921 -3.104 -0.612", "H 0.728 -2.019 2.135", "H -0.008 -2.230 0.643", "H 1.902 -1.354 -0.921", "H 3.070 -1.209 1.180", "H 1.289 2.147 -1.023", "H 1.011 2.243 1.533", "H 3.045 2.040 0.466", "H -1.356 2.356 -0.543", "H -0.261 -0.823 1.513", "H -0.964 1.427 1.853", "H -1.400 3.507 -1.587", "H -2.386 -0.509 -1.909", "H -1.123 -0.061 -1.094", "H -1.160 -2.282 -1.118", "H -0.340 -3.606 -1.204"], "intermediate 2": ["N 1.046 -3.427 1.109", "Si 0.472 -1.391 0.872", "Si 1.643 -1.362 -1.172", "O 0.868 1.246 0.771", "O -0.207 0.270 0.788", "O -2.601 1.491 0.975", "O 0.348 2.566 -1.512", "O -2.304 3.128 -1.188", "H 0.686 -3.780 2.001", "H 2.061 -3.567 1.132", "H 1.253 -1.175 2.116", "H -0.919 -1.910 0.942", "H 1.221 -0.250 -2.064", "H 3.112 -1.233 -0.949", "H 1.438 -2.637 -1.916", "H -0.616 2.795 -1.457", "H -2.449 4.051 -0.933", "H -1.722 1.029 0.970", "H -2.649 1.935 1.835", "H 0.418 1.937 -2.246", "H 0.694 1.728 -0.087", "H 0.677 -4.045 0.380", "H -2.473 2.600 -0.366"], "saddle 2": ["N 0.711 1.797 1.605", "Si 0.257 1.396 -0.272", "Si -2.021 0.635 0.348", "O 0.066 0.473 -3.036", "O -0.671 0.647 -1.509", "O 0.312 -2.527 0.281", "O 0.757 -0.954 2.506", "O 1.111 -1.914 -2.277", "H 0.753 0.901 2.128", "H 1.638 2.235 1.668", "H 0.383 2.810 -0.704", "H 1.526 0.639 -0.401", "H -2.262 -0.825 0.243", "H -2.160 0.971 1.803", "H -3.116 1.363 -0.341", "H -0.749 0.360 -3.555", "H 0.748 -1.045 -2.595", "H -0.651 -2.606 0.207", "H 2.073 -1.827 -2.354", "H 0.052 2.417 2.087", "H 0.608 -1.502 1.696", "H 0.611 -2.262 -0.625", "H 0.023 -1.183 3.096"], "the products' complex": ["N 2.851 -0.211 -0.364", "Si 1.041 0.219 0.537", "Si -1.367 1.986 1.336", "O -0.483 0.602 1.337", "O 1.189 -0.211 -3.412", "O 0.365 -0.505 -0.815", "O -2.332 -1.056 -0.803", "O -2.080 -1.544 1.912", "H 3.633 0.116 0.212", "H 2.950 0.235 -1.282", "H 1.486 1.635 0.439", "H 1.519 -0.644 1.643", "H -2.698 1.690 1.921", "H -1.552 2.512 -0.043", "H -0.711 3.045 2.148", "H -2.533 -1.829 -1.352", "H -1.552 -2.327 2.129", "H -2.376 -1.378 0.128", "H -0.613 -0.646 -0.804", "H 0.824 0.635 -3.709", "H 2.987 -1.216 -0.508", "H -1.427 -0.806 1.830", "H 0.879 -0.302 -2.479"], "held point 2": ["N 0.076 0.563 1.612", "Si -1.647 0.234 1.085", "Si -1.910 0.636 -1.211", "O 1.795 -1.439 0.823", "O 1.256 -1.540 -0.537", "O 1.913 0.684 -1.679", "O -0.651 -3.353 -0.470", "O 1.226 2.599 0.078", "H 0.729 -0.237 1.386", "H 0.149 0.723 2.625", "H -1.909 -1.166 1.485", "H -2.468 1.160 1.899", "H -3.364 0.505 -1.491", "H -1.472 2.018 -1.523", "H -1.156 -0.340 -2.029", "H 0.051 -2.630 -0.481", "H 0.483 1.408 1.131", "H 1.680 -0.201 -1.223", "H -1.319 -3.046 0.160", "H 1.510 1.949 -0.623", "H 1.612 -2.315 1.206", "H 2.860 0.635 -1.876", "H 0.554 3.153 -0.348"], "intermediate 3": ["N -1.697 -2.841 -1.113", "Si -0.667 -1.487 0.242", "Si -1.272 0.295 -1.172", "O 2.778 0.373 -0.461", "O 2.804 -0.025 0.927", "O 0.110 2.286 1.721", "O 2.038 2.940 -0.087", "O 0.186 -0.425 1.413", "H -1.626 -3.797 -0.753", "H -1.298 -2.853 -2.057", "H -1.644 -2.022 1.223", "H 0.503 -2.331 -0.104", "H -1.858 -0.167 -2.460", "H -2.289 1.152 -0.499", "H -0.107 1.162 -1.487", "H 1.286 2.783 0.540", "H -2.696 -2.641 -1.216", "H 1.840 -0.204 1.119", "H -0.792 2.606 1.566", "H 1.631 3.315 -0.882", "H 2.541 1.341 -0.399", "H 0.061 1.301 1.618", "H 0.170 -0.763 2.322"], "saddle 3": ["N 0.378 0.896 2.396", "Si -0.543 -0.531 1.337", "Si -1.591 1.005 -0.097", "O 1.700 1.282 -0.280", "O 1.787 2.560 -0.948", "O -0.150 -2.243 -1.883", "O 1.395 -0.360 -2.145", "O -1.268 -2.057 0.314", "H 1.029 1.380 1.762", "H -0.245 1.602 2.802", "H 0.776 -1.121 1.042", "H -1.283 -0.998 2.529", "H -1.145 2.405 0.143", "H -3.065 0.958 0.123", "H -1.346 0.666 -1.521", "H 0.586 -1.396 -2.003", "H 0.932 0.511 3.168", "H 0.889 2.922 -0.845", "H 0.362 -3.064 -1.924", "H 2.252 -0.683 -2.455", "H 1.588 0.592 -1.077", "H -0.810 -2.176 -0.658", "H -2.230 -2.153 0.221"]}, "run_times": ["search by a learned potential (OrbMol-v2) plus a model of solvation, 6 runs (11 to 23 atoms): 54 to 1,490 s each on 16 vCPUs (AMD EPYC, Intel Xeon).", "convergence of saddles, with the descents to their ends, by B3LYP-D4 in C-PCM water, in PySCF, 6 runs (23 atoms): 225 to 516 s each on 8 vCPUs (AMD EPYC, Intel Xeon).", "relaxation of the lowest candidates by B3LYP-D4 in C-PCM water, in PySCF, 5 runs (23 atoms): 225 to 393 s each on 8 vCPUs (AMD EPYC, Intel Xeon).", "vibrations by B3LYP-D4 in C-PCM water, in PySCF, 10 runs (23 atoms): 303 to 531 s each on 16 vCPUs (AMD EPYC, Intel Xeon).", "def2-TZVPD single points in PySCF, in four functionals in SMD water, and in ωB97M-V also in C-PCM and a vacuum, 17 runs (3 to 23 atoms): 18 to 519 s each on 4 vCPUs (AMD EPYC, Intel Xeon).", "relaxed scan of a bond by B3LYP-D4 in C-PCM water, in PySCF, 2 runs (23 atoms): 208 to 305 s each on 8 vCPUs (AMD EPYC, Intel Xeon).", "search by a learned potential (OrbMol-v2) plus a model of solvation, 3 runs (3 to 10 atoms): 10 to 60 s each on 4 vCPUs (AMD EPYC, Intel Xeon).", "relaxation of the lowest candidates by B3LYP-D4 in C-PCM water, in PySCF, 5 runs (3 to 13 atoms): 17 to 172 s each on 4 vCPUs (AMD EPYC).", "vibrations by B3LYP-D4 in C-PCM water, in PySCF, 5 runs (3 to 13 atoms): 7 to 184 s each on 4 vCPUs (AMD EPYC, Intel Xeon)."]}